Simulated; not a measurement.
{"formula": "RaAmTa2O7", "space_group": "Immm", "property": "altermagnetism and spin splitting", "method": {"name": "r²SCAN", "program": "dft", "known_error": "Its classing of a given order agreed with a second analysis for all 137 antiferromagnets in our tests, so it is as sure as the calculated order and structure."}, "notes": ["These values belong to the calculated collinear order, which may well not be the real one, and another order would have others.", "The values leave out spin–orbit coupling.", "The remaining notes are on the crystal's structure and ground state.", "Nearly all the compounds of Am and Ra from which the hull is built are copies of like elements' compounds, so a missing competing phase is likelier than usual.", "A partly filled 5f shell has several states in r²SCAN, and a calculation can end in one that is up to 0.1 eV per atom above the lowest, with another gap and another ranking of the magnetic orders. In our tests against measurement, r²SCAN bound trivalent americium too weakly, by about 0.8 eV for each Am atom, and tetravalent by 0.4. So it can make americium divalent where it really isn't.", "The moments on americium are the spins alone, without the orbital moment. In trivalent americium, the usual kind, the orbital moment cancels the spin, so americium may really have no moment.", "r²SCAN puts the filled 5f levels of americium too high and the empty ones too low, which can close a gap.", "Without a U, r²SCAN can turn an insulating oxide or halide with moments into a metal.", "r²SCAN can give a metal moments that are too large, or that the real one lacks, and can choose the wrong order."], "structure": {"cell": {"a": 4.011, "b": 7.876, "c": 20.67}, "sites": [["Ra", "4i", 0, 0, 0.2382], ["Am", "2a", 0, 0, 0], ["Am", "2d", 0.5, 0, 0.5], ["Ta", "8l", 0, 0.251, 0.3994], ["O", "4h", 0, 0.208, 0.5], ["O", "4i", 0, 0, 0.3905], ["O", "4j", 0.5, 0, 0.0767], ["O", "8l", 0, 0.2494, 0.0887], ["O", "8l", 0, 0.295, 0.3109]], "relaxed_in": "r²SCAN", "starting_structure": "a guess, made by putting other elements into another crystal's structure, with its cell estimated from like compounds, by learned potentials and a fit to DFT's volumes"}, "values": {"is_altermagnet": false, "largest_spin_moment_within_a_sphere_μB": 6.13}, "ground_state": {"method": "r²SCAN", "program": "dft", "energy_above_hull_meV_per_atom": 0, "magnetic_order": "antiferromagnetic"}, "notes_on_the_results": {"notes": ["In the calculated order, spins are opposed in all of the Am1–Am2 pairs at 3.94 Å and in all of the Am1–Am1 pairs at 4.01 Å. An element's sites are numbered as they come in the structure. The real crystal's pattern can be another.", "It isn't an altermagnet, since a translation takes one spin's atoms to the other's, which makes the two spins' bands the same at every k-point. None of the orders that were searched is one.", "The remaining notes are on the crystal's structure and ground state.", "Spin–orbit coupling takes the ground state's density of states at the Fermi level from 0.31 to 0.23 per eV per atom."]}}